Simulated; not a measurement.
{"formula": "Zn4B6O13", "space_group": "I-43m", "property": "Raman spectrum", "method": {"name": "harmonic modes at Γ, from force constants, Born charges and Raman tensors by perturbation theory in r²SCAN, with Placzek's formula for a powder's areas at 532 nm and 300 K, off resonance", "program": "The DFT code, with our own scripts for the modes, their symmetries and their areas", "known_error": "In our tests on 40 insulators, half of 110 measured Raman lines were met within 1.4%, and nine in ten within 7%; the line of largest area was the one that is measured strongest in 8 of 10 crystals (whose spectra we took from memory), and no efficiency was set against a measured one."}, "notes": ["Strongest means of largest area. Widths aren't calculated, and a narrow line may stand taller.", "Only a few kinds of bond are examined in naming a mode's motion, so it may also stretch others.", "The remaining notes are on the crystal's structure and ground state.", "The gap in r²SCAN is typically 20 to 30% too narrow, by our tests."], "caution": "Some of these results are doubtful; see the notes after them.", "structure": {"cell": {"a": 7.462}, "sites": [["Zn", "8c", 0.1527, 0.1527, 0.1527], ["B", "12d", 0.25, 0.5, 0], ["O", "2a", 0, 0, 0], ["O", "24g", 0.14, 0.14, 0.4151]], "relaxed_in": "r²SCAN", "starting_structure": "a measured one from the Crystallography Open Database"}, "values": {"lines_allowed_by_symmetry": 18, "strongest_line_cm-1": 422, "strongest_line_percent_of_area": 27, "strongest_line_efficiency_1e-9_per_cm_per_sr": 6.0, "total_efficiency_1e-9_per_cm_per_sr": 22, "lines": [{"frequency_cm-1": 180, "symmetry": "T2", "area_percent_of_strongest": 20, "kinetic_energy_and_motion": "Zn 88%"}, {"frequency_cm-1": 180, "symmetry": "E", "area_percent_of_strongest": 38, "kinetic_energy_and_motion": "Zn 98%"}, {"frequency_cm-1": 196, "symmetry": "T2", "area_percent_of_strongest": 68, "kinetic_energy_and_motion": "O 56%, Zn 35%"}, {"frequency_cm-1": 253, "symmetry": "A1", "area_percent_of_strongest": 26, "kinetic_energy_and_motion": "Zn 92%"}, {"frequency_cm-1": 277, "symmetry": "T2", "area_percent_of_strongest": "<1", "kinetic_energy_and_motion": "O 82%"}, {"frequency_cm-1": 415, "symmetry": "E", "area_percent_of_strongest": 16, "kinetic_energy_and_motion": "O 91%"}, {"frequency_cm-1": 422, "symmetry": "A1", "area_percent_of_strongest": 100, "kinetic_energy_and_motion": "O 94%"}, {"frequency_cm-1": 465, "symmetry": "T2", "area_percent_of_strongest": 1, "kinetic_energy_and_motion": "O 87%"}, {"frequency_cm-1": 470, "symmetry": "T2", "area_percent_of_strongest": 16, "kinetic_energy_and_motion": "O 93%"}, {"frequency_cm-1": 652, "symmetry": "T2", "area_percent_of_strongest": "<1", "kinetic_energy_and_motion": "O 78%, B 19%"}, {"frequency_cm-1": 716, "symmetry": "T2", "area_percent_of_strongest": "<1", "kinetic_energy_and_motion": "O 68%, B 31%"}, {"frequency_cm-1": 724, "symmetry": "E", "area_percent_of_strongest": 6, "kinetic_energy_and_motion": "O 99%"}, {"frequency_cm-1": 735, "symmetry": "A1", "area_percent_of_strongest": 15, "kinetic_energy_and_motion": "O 98%"}, {"frequency_cm-1": 840, "symmetry": "E", "area_percent_of_strongest": 9, "kinetic_energy_and_motion": "O 58%, B 42%"}, {"frequency_cm-1": 906, "symmetry": "T2", "area_percent_of_strongest": "<1", "kinetic_energy_and_motion": "B 51%, O 49%; stretches B–O"}, {"frequency_cm-1": 1039, "symmetry": "T2", "area_percent_of_strongest": 10, "kinetic_energy_and_motion": "B 84%, O 16%; stretches B–O"}, {"frequency_cm-1": 1071, "symmetry": "T2", "area_percent_of_strongest": 39, "kinetic_energy_and_motion": "B 80%, O 20%; stretches B–O"}, {"frequency_cm-1": 1085, "symmetry": "E", "area_percent_of_strongest": "<1", "kinetic_energy_and_motion": "O 51%, B 49%; stretches B–O"}], "optical_modes_by_where_symmetry_allows_them": {"Raman": "3A1 + 5E", "Raman and infrared": "10T2", "neither Raman nor infrared": "2A2 + 7T1"}, "mean_electronic_permittivity": 3.11}, "ground_state": {"method": "r²SCAN", "program": "dft", "energy_above_hull_meV_per_atom": 0, "magnetic_order": "none"}, "notes_on_the_results": {"notes": ["The line at 196 cm⁻¹ is 68% as strong as the strongest, so the calculation's error could make them change places.", "In the vibration at 422 cm⁻¹, with the largest move of an atom taken as 0.1 Å, the first-order changes of length include −0.02 to +0.05 Å for Zn–O (1.96 to 1.97 Å long).", "For the three strongest lines, the sites with at least 15% of the kinetic energy are: O2 (94%) in the A1 line at 422 cm⁻¹; O2 (55%) and Zn (35%) in the T2 line at 196 cm⁻¹; B (80%) and O2 (20%) in the T2 line at 1071 cm⁻¹. An element's sites are numbered in the structure's order.", "Polar modes are given at their transverse frequencies, with only the Raman area that is scattered within about 15 cm⁻¹ of those. Their longitudinal and oblique waves scatter at other frequencies, up to 1180 cm⁻¹, and are left out of the lines, the total and the shares.", "A separate calculation of its harmonic spectrum, by frozen waves, found no imaginary mode at its own wavevectors."]}, "run_times": {"this_property": ["r²SCAN DFPT Γ-point phonons, permittivity and Born charges with their ground state (23 atoms, 4×4×4 k-mesh, further k-points of its own for the field's response): 81 s on 4 vCPUs (AMD EPYC 9R45).", "r²SCAN DFPT Raman tensors and χ⁽²⁾ with their ground state (23 atoms, 3×3×3 k-mesh, further k-points of its own for the field's response): 48 s on 16 vCPUs (AMD EPYC).", "Together these used 18 vCPU-minutes."]}}